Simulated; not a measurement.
{"formula": "ZrRu2", "space_group": "Fd-3m", "property": "magnetocrystalline anisotropy and orbital moments", "method": {"name": "r²SCAN with spin–orbit coupling, in the projected form, by second variation, summed by tetrahedra, without the spins' canting", "program": "dft", "known_error": "On 20 ferromagnetic metals in our tests, given their measured structures and orders, it had the measured easy direction for 16 and the anisotropy constant within a factor of two for 10, but another order can reverse its sign. r²SCAN has no unique form for spins that can tilt. On 60 random magnets with small cells, in the DFT code but with smearing, older PAW data and coarser k-meshes, the spin–orbit part in its multicollinear form, which we trust less, differed from the projected form's by a median of 21%, and had the other sign for 6."}, "notes": ["The anisotropy is for 0 K, and includes the dipolar energy. We haven't tested the orbital moments against measurements."], "caution": "The crystal's structure or ground state is in some doubt; see the notes after the results.", "values": {"anisotropy_constant_MJ_per_m3": -0.4, "anisotropy_energy_meV_per_magnetic_atom": -0.081, "easy_plane_at_right_angles_to": "[1 −1 −1]", "direction_is_clear_of_the_k_point_error": true, "orbital_moments_μB": {"spins along [1 −1 −1]": {"Zr": -0.003, "Ru": 0.021}, "spins along [110]": {"Zr": 0.0, "Ru": 0.021}}}, "structure": {"origin_choice": 2, "cell": {"a": 7.326}, "sites": [["Zr", "8a", 0.125, 0.125, 0.125], ["Ru", "16d", 0.5, 0.5, 0.5]], "relaxed_in": "r²SCAN", "starting_structure": "a calculated one from the Open Quantum Materials Database"}, "ground_state": {"method": "r²SCAN", "program": "dft", "energy_above_hull_meV_per_atom": 114, "magnetic_order": "antiferromagnetic", "kind_of_order_is_decided_in_this_method": false}, "notes_on_the_results": {"notes": ["In the calculated order, spins are parallel out to 2.59 Å, and opposed in half of the Ru–Ru pairs at 4.49 Å and in half at 5.18 Å. The real crystal's pattern can be another.", "Spin–orbit coupling is added to the collinear state by second variation. In r²SCAN the spin moments within atomic spheres are Ru ±0.30 and 0.00 μB.", "The spins lie in the plane at right angles to [1 −1 −1]. Along [1 −1 −1] they cost 0.081 meV per magnetic atom more, so K = −0.398 MJ/m³, to within about 0.038 from the k-points and how they are summed. The order has less symmetry than the crystal, and this is for the domain whose spins are reversed by the shortest step along [011] and kept by that along [101].", "In meV per magnetic atom, the energy along [110] less that along [1 −1 −1] is made of −0.076 from spin–orbit coupling in second variation with smearing, −0.004 from removing the smearing and −0.001 from the dipolar fields between the atoms (without a sample's shape). Half the change in each element's spin–orbit energy is Zr +0.004, Ru −0.077. That splits what two elements cause together equally between them, and would add up to the first part if second order were exact.", "Orbital moments are means over a site's atoms, projected on orthogonalised (Löwdin) atomic orbitals, in second variation, and positive where parallel to the atom's spin.", "The dipolar part is summed over the spin density of the run without spin–orbit coupling. It leaves out each atom's field on itself, taking an atom to be all the points that lie nearest to it.", "In its projected form, r²SCAN sees the spin density only along the direction that is being tested, so a tilt of the spins away from that direction has no exchange field. Symmetry lets the spins cant when they lie along some of these directions. The projected form leaves out the energy of that canting, which can exceed the whole anisotropy, and reverse its sign.", "The finest k-mesh has 1,568 points. The directions' energies are summed on it by tetrahedra, which have no smearing but converge more slowly with the k-mesh. The density, the spin and orbital moments and the elements' shares have a Gaussian smearing of 0.1 eV. The PAW data and the cutoff, of 495 eV, are the defaults of the DFT code.", "The remaining notes are on the crystal's structure and ground state.", "Another structure of this formula, a measured one (COD 1539261) in space group P6_3/mmc, lies 34 meV per atom below the crystal.", "The magnetic order is undecided, since the lowest states are too close to rank with confidence. DFT often gives a metal weak moments that the real one lacks, so this one's may not be real.", "In its magnetic order, a distortion strains the crystal by up to 0.2%, which is averaged out in the structure that is given."]}, "run_times": {"this_property": ["r²SCAN single point (12 atoms, 196 k-points, spin-polarised): 46 s on 4 vCPUs (Intel Xeon).", "NumPy and SciPy, dipolar sum over the spin density: 11 s on 4 vCPUs (Intel Xeon).", "r²SCAN single point with force-theorem magnetic anisotropy, continued from the converged state (12 atoms, 196 k-points, 1,568-point k-mesh for the non-self-consistent bands, spin-polarised): 6.8 min on 4 vCPUs (Intel Xeon).", "Together these used 31 vCPU-minutes."]}}